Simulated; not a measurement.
{"fragment": "SiBr2Cl2", "formula": "SiBr2Cl2", "face": "TiSi(210)", "about": "Part of a network of reactions for the thermal atomic layer deposition of TiSi on itself. The slab was cut from the crystal at rev-vdW-DF2's lattice (a = 6.520, b = 3.632, c = 4.994 Å), and is 8.2 Å thick, with its lowest 56% of atoms held and Si outermost. In rev-vdW-DF2 it had the lowest surface energy of 38 endings of 9 low-index faces that aren't polar, each in its smallest cell, at chemical potentials midway between those of the film's equilibria with its two neighbouring solids. In rev-vdW-DF2's tests of this slab with Cl, CO and an adatom, a finer k-mesh than the energies' moved an energy of adsorption by up to 0.005 eV (0.3%), a wider cell (where the site was the same) by 0.006 eV (0.4%), and more held layers by 0.03 eV (1.6%), where the percentages are of those energies' mean size.", "method": "Plane-wave PAW DFT. rev-vdW-DF2 made the structures and vibrations, from starts that learned potentials proposed, and r²SCAN+rVV10, optB88-vdW and RPBE are single points on those structures. optB88-vdW is close kin to rev-vdW-DF2, so their agreement shows little, and RPBE has no dispersion, so it binds large fragments too weakly. A star marks what is adsorbed. Each fragment is alone in its cell on a clean face, where a film that grows is crowded and rough. Energies are electronic, with no zero-point energy unless they say so. The slab is Ti32Si32, with its lowest 36 atoms held, in a cell of 0.97 nm² by 27.5 Å, with a dipole correction. Its k-mesh is 2×2 shifted for structures and 3×3 shifted for energies, which are extrapolated from a Gaussian smearing of 0.2 eV. Each energy had a search for lower electronic states. rev-vdW-DF2's also tested for a magnet, and the other methods have spin only where it found one. Free molecules and solids were relaxed in rev-vdW-DF2 too, in cells and meshes of their own, and each method has one cutoff for them and the slab. Atoms count as bonded within 1.22 times the sum of their covalent radii plus 0.1 Å, and hollows of different stacking aren't told apart. Wavenumbers are with the slab held still, so by the reduced mass the stretch of a bond to one of its atoms is too low, by up to about half where that atom is much the lighter.", "search": "The learned potential PET-MAD relaxed 112 starts, which were made by bringing the free molecule down onto the face, so a form that lies behind a barrier isn't among them. It then tried 96 changes to the lowest. Another learned potential relaxed 144 more starts. DFT relaxed 5 of the proposed structures.", "known_errors": ["Against 9 binding energies of H, O and small molecules on Ru, Rh and Ir, derived from measurements, the mean absolute error was 0.33 eV (29% of the mean size) in rev-vdW-DF2, 0.49 (43%) in r²SCAN+rVV10, 0.33 (29%) in optB88-vdW and 0.29 (25%) in RPBE. In rev-vdW-DF2, all of them were too strong. RPBE's error is mostly that of NH₃ and two alkanes, which it binds too weakly or not at all. In rev-vdW-DF2, 7 differences between them of over 0.2 eV (0.61 on average) were 25% off, and 100% had the right sign. So rev-vdW-DF2 missed our pass mark (0.2 eV and 25%, with differences under 50% off and 85% right in sign). Trends between faces are barely tested. No measured case had a halogen, a precursor or a large ligand, or was on Mo or a compound.", "A random 75 early fragments were searched again, about three times as hard and from another seed. In rev-vdW-DF2 that found a state over 0.1 eV lower (3% of a mean formation energy) in 6 of them, by at most 0.8 eV. The larger ones among them had had about 50 to 65 starts on PET-MAD, where later ones have 112."], "adsorption_energy_eV": {"reaction": "SiBr2Cl2(g) → SiBr2Cl2*", "rev-vdW-DF2": -0.72, "r²SCAN+rVV10": -0.72, "optB88-vdW": -0.82, "RPBE": 0.18, "range": "1.00 eV, 164% of their mean size (0.10 eV without RPBE)", "signs": "differ, but only by RPBE's"}, "formation_energy_eV": {"reaction": "2 HCl(g) + SiH4(g) + 2 HBr(g) → SiBr2Cl2* + 4 H2(g)", "rev-vdW-DF2": -3.79, "r²SCAN+rVV10": -3.93, "optB88-vdW": -3.98, "RPBE": -2.5, "range": "1.48 eV, 42% of their mean size (0.19 eV without RPBE)", "signs": "agree"}, "desorption": {"about": "Whole, by detailed balance with an ideal gas, assuming that every collision sticks with no barrier, on 15 sites a nm². It may react sooner. The adsorbate's atoms vibrate harmonically on a rigid slab, with imaginary modes and those under 50 cm⁻¹ raised to that, which understates the entropy of what is loosely bound.", "°C": [200, 300, 400], "rev-vdW-DF2_zero_point_change_on_adsorbing_eV": 0.01, "free_energy_of_adsorption_at_10_Pa_eV": {"rev-vdW-DF2": [0.58, 0.83, 1.09], "r²SCAN+rVV10": [0.59, 0.84, 1.09], "optB88-vdW": [0.48, 0.74, 0.99]}, "log10_rate_constant_per_s": {"rev-vdW-DF2": [9.8, 11.0, 11.8], "r²SCAN+rVV10": [9.9, 11.1, 11.8], "optB88-vdW": [8.9, 10.2, 11.1], "range": [1.0, 0.9, 0.7]}, "unbound_at_this_structure_or_too_weakly_bound_for_a_rate_in": ["RPBE"]}, "in_rev-vdW-DF2": {"bonded": "Br to 1 Ti", "bonds_to_the_slab_Å": {"Br5–Ti(s)": [2.78]}, "own_bonds_Å": {"Cl1–Si2": 2.04, "Si2–Cl3": 2.04, "Si2–Br4": 2.21, "Si2–Br5": 2.28}, "bader_charge_e": -0.13, "bader_charges_e": {"Cl1": -0.72, "Si2": 2.59, "Cl3": -0.71, "Br4": -0.65, "Br5": -0.63}, "work_function_eV": {"clean": 4.59, "with_it": 4.26}, "d_band_centre_of_the_bonded_atoms_when_clean_eV": 0.99, "largest_move_of_a_slab_atom_Å": 0.09, "wavenumbers_cm-1": "17 23 24 36 41 64 103 117 146 157 166 270 431 535 576", "poses_and_their_eV_above_it_on_the_structures_mesh": [["Br to 1 Ti", 0.0], ["Br to 1 Ti", 0.02], ["Br to 1 Ti", 0.07], ["Cl to 1 Ti", 0.11]], "structure_Å": "Cl1 0.00 0.00 3.73; Si2 -0.60 -1.95 3.65; Cl3 -1.05 -2.60 5.53; Br4 0.96 -3.22 2.72; Br5 -2.51 -2.12 2.42; Ti(s) -2.13 -1.86 -0.32"}, "run_times": ["a search for a fragment's poses with the learned potential PET-MAD (69 atoms): 448 s on 16 vCPUs (Intel Xeon).", "relaxations with a learned potential, and not DFT (69 atoms): 16 s on one shared H100.", "rev-vdW-DF2 relaxation of a slab, 6 runs (64 to 69 atoms): 42 to 119 s each on 16 vCPUs (AMD EPYC, Intel Xeon).", "rev-vdW-DF2 single point on a slab, with a search for lower electronic states, 3 runs (64 to 69 atoms): 33 to 531 s each on 16 vCPUs (AMD EPYC, Intel Xeon).", "r²SCAN+rVV10 single point on a slab, with a search for lower electronic states, 2 runs (64 to 69 atoms): 89 to 235 s each on 16 vCPUs (AMD EPYC, Intel Xeon).", "optB88-vdW single point on a slab, with a search for lower electronic states, 2 runs (64 to 69 atoms): 38 to 43 s each on 16 vCPUs (AMD EPYC, Intel Xeon).", "RPBE single point on a slab, with a search for lower electronic states, 2 runs (64 to 69 atoms): 33 to 36 s each on 16 vCPUs (AMD EPYC, Intel Xeon).", "rev-vdW-DF2 force constants of an adsorbate by finite differences in the DFT code (69 atoms): 279 s on 16 vCPUs (AMD EPYC)."]}